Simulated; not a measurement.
{"formula": "Hf2ZrPd4Si4", "space_group": "Immm", "property": "Bader charges", "method": {"name": "r²SCAN, with Bader's analysis of the density", "program": "our DFT code", "known_error": "In our tests on over 100 crystals, our DFT code's and VASP's mean charges of an element differed by 0.01 e in the median, and by about 0.3 e at most, in perchlorates, where our DFT code's match a calculation with all the electrons."}, "notes": ["Sites are numbered by element in the order of the structure's list, and are given only where an element's atoms differ by 0.05 e or more.", "A Bader charge is not an oxidation state: in a salt it's usually smaller, and in an alloy it also counts how the atoms share the space.", "Our own script averages the atoms' charges, and gives any maximum of the density on a bond between two like atoms of a non-metal or metalloid to those atoms.", "Electrons between the atoms, as in an electride, count as an atom's unless the density has a maximum there.", "The values leave out spin–orbit coupling."], "values": {"mean_charges_e": {"Hf": 1.71, "Zr": 1.56, "Pd": -0.96, "Si": -0.28}, "charges_of_unlike_sites_e": {"Si1": -0.74, "Si2": 0.17}, "mean_basin_volumes_Å3": {"Hf": 13.3, "Zr": 15.4, "Pd": 17.8, "Si": 15.5}}, "structure": {"cell": {"a": 3.966, "b": 6.778, "c": 13.045}, "sites": [["Hf", "4i", 0, 0, 0.3785], ["Zr", "2b", 0, 0.5, 0.5], ["Pd", "8l", 0, 0.2039, 0.1738], ["Si", "4g", 0, 0.3158, 0], ["Si", "4j", 0.5, 0, 0.2147]], "relaxed_in": "r²SCAN", "starting_structure": "a calculated one from the Open Quantum Materials Database"}, "ground_state": {"method": "r²SCAN", "program": "our DFT code", "energy_above_hull_meV_per_atom": 11, "magnetic_order": "none"}, "run_times": {"this_property": ["Our DFT code, r²SCAN single point with Bader charges (11 atoms, 540 k-points): 38 s on 4 vCPUs (AMD EPYC)."]}}